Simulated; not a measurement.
{"formula": "Mo2NiB2", "space_group": "Immm", "property": "barrier to an atom's migration", "of": {"atom": "B", "mechanism": "interstitial", "path": "the easiest that leads in all three directions"}, "method": {"name": "r²SCAN in a supercell, on paths from nudged elastic bands in the learned potential PET-MAD", "program": "The DFT code, with UPET 0.3.1 and ASE 3.30 for the paths", "known_error": ""}, "notes": ["The barrier is the least energy, above the lowest form of one isolated interstitial, at which the hops that were found join into one network in three directions. The energy to make the interstitial, its binding to other defects, and zero-point motion are left out.", "The supercell has 80 atoms and repeats every 9.5 Å, with the crystal's lattice held. The interstitial is neutral, since the crystal is a metal.", "The potential's own figures, the hops' lengths and the size corrections come from structures that the learned potential PET-MAD relaxed and DFT didn't. The potential was trained on r²SCAN.", "Each energy has its own size correction, for the strain between the defect and its periodic copies, which the potential finds in a cell of 320 atoms.", "The search follows a limited number of forms and hops, and can miss a lower path.", "Fixed settings of the search for hops, unless a run says otherwise: BFGS relaxes the defect's forms to 0.015 eV/Å or for 150 steps, whichever comes first. Each hop is first relaxed halfway along, in up to 5 of the roomiest ways past the atoms in between. Only hops that may bear on a barrier, and a few more, get a band, by one of those ways. Another way gets one only if its middle lies below that band's top, so a lower way can be missed. A band starts with 5 to 9 images between its ends, and has springs of 1 eV/Å² and the improved tangent. FIRE moves it to 0.3 eV/Å or for 25 steps, and then, with its top image climbing and looser limits for the others, to 0.04 eV/Å or for 80 steps. A band that passes a resting place is split there. A top image that hasn't settled is then moved on its own, by BFGS. A hop is given up if its ends relax to other places, if over 0.12 eV/Å is left on its top image, or if an atom jumps over 2.2 Å between images. In a larger cell BFGS relaxes each form and saddle to 0.01 eV/Å or for 110 steps, with a saddle kept from moving along its unstable mode, or along its band if none is found. It counts as lost there if its fastest atom's distance to one of its 4 nearest neighbours changes by over 0.3 Å. Any band still running 120 minutes into the search is stopped, and so is any relaxation at 180 minutes.", "Fixed settings of the denser bands in PET-MAD: up to 12 hops that still have no saddle, and may decide the easiest path or the barrier that was asked for, get such bands from two starts, and keep the lower. Those have 7 to 35 images between their ends, whatever number the run has set, and springs of 5 eV/Å². FIRE moves them whole for up to 250 steps, and only then do their top images climb, by BFGS. They are given up 220 minutes into the search, and in this potential the search's other two limits on time are 180 minutes longer than usual.", "Fixed settings of DFT's correction of a hop: it takes up to 10 quasi-Newton steps, which start from the potential's force constants and move no atom over 0.2 Å. They end once the next is predicted to change the energy by under 0.02 eV, or 0.06 after the last that is allowed, and that change is added. A saddle whose first forces reach 0.15 eV/Å (rms) is also tested by a step off it, if any step is left."], "caution": "Some of these results are doubtful; see the notes after them.", "structure": {"cell": {"a": 3.178, "b": 4.54, "c": 7.079}, "sites": [["Mo", "4i", 0, 0, 0.3004], ["Ni", "2b", 0, 0.5, 0.5], ["B", "4g", 0, 0.297, 0]], "relaxed_in": "r²SCAN", "starting_structure": "a measured one from the Crystallography Open Database"}, "values": {"barrier_in_all_three_directions_eV": 1.66, "hops_calculated_in_DFT": [{"between": "form A and form A", "length_Å": 3.94, "direction": "along c", "saddle_above_the_lowest_form_eV": 1.66}, {"between": "form A and form A", "atoms_move_in_step": false, "atoms_move_by_Å": [2.87, 1.82], "saddle_above_the_lowest_form_eV": 1.66}, {"between": "form A and form B", "atoms_move_by_Å": [3.31, 1.82], "saddle_above_the_lowest_form_eV": 2.06}], "neighbours_of_the_atom_that_moves_farthest": {"at_the_limiting_saddle": "1 Ni at 1.73 Å and 3 Mo at 1.96 to 2.03 Å", "nearest_other_atom_there": "B at 2.13 Å", "nearest_Ni_there_had_they_not_moved": "1.34 Å"}, "size_correction_in_the_barrier_eV": -0.11, "by_the_learned_potential_alone": {"barrier_in_all_three_directions_eV": 1.7, "energies_along_the_limiting_hop_without_size_correction_eV": [0.0, 1.8, 1.3, 1.66, 1.29, 1.8, 0.02, 0.71, 0.35, 0.78, 0.61, 0.2, 0.01], "limiting_hop_bows_by_Å": 2.7}}, "ground_state": {"method": "r²SCAN", "program": "dft", "energy_above_hull_meV_per_atom": 0, "magnetic_order": "none"}, "notes_on_the_results": {"notes": ["As the potential relaxes it, without DFT, the interstitial can rest in several forms. Form A is at (0.00, 0.50, 0.22), with 2 B at 1.75 Å, 1 Ni at 1.93 Å and 2 Mo at 1.96 Å. Form B, which is 0.35 eV higher, is at (0.50, 0.40, 0.45), with 2 B at 1.56 to 1.79 Å, 2 Ni at 1.91 Å and 1 Mo at 2.02 Å.", "As the potential relaxes it, the path of the 1.66 eV hop bows 2.7 Å, so there may be other ways between its ends, which weren't followed. As the potential relaxes it, form B has equivalent places 0.7 Å apart, which the search counts as one. No saddle was sought for the step between them, so if the path needs that step, the barrier may be higher.", "In the potential, and before any correction for the cell's size, the limiting hop has a resting place on the way, 1.79 eV below the saddle.", "On the potential's interstitial and saddle, r²SCAN found forces of 0.15 eV/Å (rms). Relaxing them in r²SCAN moved atoms by up to 0.05 Å. That took 1 step for the interstitial and 1 step for the saddle.", "Of 19 candidate hops, the potential has a finished band for 12. The search dropped 6 of the 19 beforehand, for lying over about 5 eV halfway or for sliding to another resting place. With no correction for the cell's size, it has the limiting hop's top at 1.80 eV. The lowest hops that this calculation left to the potential are one from form A to form B, in which 2 atoms move together, by 1.82 and 0.94 Å, with its top at 0.78 eV; one from form B to form B, in which 2 atoms move together, by 2.74 and 0.94 Å, at 1.07 eV; one from form B to form B, in which 2 atoms move, but not in step, by 3.68 and 0.94 Å, at 1.07 eV. Those with no finished band include one from form B to form B, in which 2 atoms move, by 2.74 and 1.85 Å, whose roughly relaxed middle lies at 2.54 eV.", "The limiting hop has another hump, at 1.66 eV in the potential, which DFT didn't calculate, so the barrier may be higher.", "The easiest path, which crosses the crystal along b, takes 1.15 eV, by a calculation that rests partly on structures which only the potential relaxed.", "In the supercell the potential has 1.07 eV for the saddle that limits its own easiest path, and on the same structures, with no atom moved, a second potential, PET-OMat, has 1.07 eV."]}, "run_times": {"this_property": ["The learned potential PET-MAD, relaxations and nudged elastic bands for an interstitial's hops, then single points of the smaller cell in PET-OMat (81 atoms, at least 12 paths, minima and saddles relaxed again with 321 atoms): 3.9 h on 16 vCPUs (AMD EPYC).", "The learned potential PET-MAD, finite-difference Hessian to precondition DFT's steps, 4 runs (81 atoms): 1.9 to 2.0 min each on 4 vCPUs (AMD EPYC), summing to 7.8 min.", "r²SCAN single point, 13 runs (81 atoms, 75 k-points): 55 s to 2.8 min each on 16 vCPUs (AMD EPYC), summing to 23 min.", "Together these used 69 vCPU-hours."]}}